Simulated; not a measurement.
{"formula": "C16H18Cl2N2OZn", "space_group": "P-1", "property": "effective masses", "method": {"name": "r²SCAN+rVV10 without spin–orbit coupling or phonons, as the bare bands' conductivity masses, averaged over each edge's carriers at 300 K", "program": "The DFT code and BoltzTraP2 26.3.1"}, "notes": ["A carrier's mass is the harmonic mean over directions.", "The distance to the next band is the least at one k-point, among the states within 0.1 eV of the edge.", "A density-of-states mass gives the effective density of states at 300 K, and can lie under the conductivity mass where a band isn't parabolic.", "Values are capped at 50 mₑ. A heavier mass is only rough, and the interpolation's noise can make it far too light.", "Coordinates of k are in the reciprocal axes of the conventional cell."], "caution": "Some of these results are doubtful; see the notes after them.", "values": {"electron_mass_mₑ": 14, "electron_masses_by_direction_mₑ": {"at 10° from [1−10]": 6.0, "at 14° from [110]": 27, "at 12° from the normal to the ab plane": "over 50"}, "electron_density_of_states_mass_mₑ": 7.6, "effective_density_of_conduction_states_at_300_K_per_cm3": 5.3e+20, "conduction_bottom_at": "zone-boundary point k = (0.5, 0, 0)", "distance_to_the_next_conduction_band_eV": 0.05, "hole_mass_mₑ": 12, "hole_masses_by_direction_mₑ": {"at 4° from [1−10]": 7.5, "at 2° from [110]": 9.1, "normal to the ab plane": "over 50"}, "hole_density_of_states_mass_mₑ": 6.8, "effective_density_of_valence_states_at_300_K_per_cm3": 4.4e+20, "valence_top_at": "Γ", "distance_to_the_next_valence_band_eV": 0.08}, "structure": {"cell": {"a": 8.134, "b": 7.866, "c": 14.026, "alpha": 80.3, "beta": 85.1, "gamma": 68.34}, "sites": [["N", "2i", 0.1254, 0.0546, 0.3532], ["N", "2i", 0.1334, 0.8937, 0.1999], ["H", "2i", 0.0838, 0.3628, 0.7483], ["H", "2i", 0.0237, 0.6807, 0.4703], ["H", "2i", 0.1324, 0.5557, 0.2982], ["H", "2i", 0.1405, 0.0306, 0.7876], ["H", "2i", 0.1253, 0.1378, 0.018], ["H", "2i", 0.0623, 0.4112, 0.2406], ["H", "2i", 0.1531, 0.3769, 0.0832], ["H", "2i", 0.2568, 0.1869, 0.5907], ["H", "2i", 0.3245, 0.5071, 0.8347], ["H", "2i", 0.2518, 0.3691, 0.4926], ["H", "2i", 0.3149, 0.8101, 0.6718], ["H", "2i", 0.3201, 0.0408, 0.9486], ["H", "2i", 0.3096, 0.6496, 0.5322], ["H", "2i", 0.2023, 0.3749, 0.8976], ["H", "2i", 0.3305, 0.7689, 0.8977], ["H", "2i", 0.3317, 0.0387, 0.0742], ["H", "2i", 0.4536, 0.1844, 0.525], ["H", "2i", 0.4248, 0.3192, 0.9245], ["Zn", "2i", 0.3369, 0.8855, 0.2818], ["C", "2i", 0.019, 0.0274, 0.7619], ["C", "2i", 0.0312, 0.928, 0.6809], ["C", "2i", 0.0278, 0.7474, 0.5311], ["C", "2i", 0.0549, 0.553, 0.2388], ["C", "2i", 0.1288, 0.1433, 0.4254], ["C", "2i", 0.127, 0.6179, 0.1431], ["C", "2i", 0.1582, 0.7847, 0.1253], ["C", "2i", 0.1915, 0.8218, 0.6426], ["C", "2i", 0.1876, 0.7315, 0.5657], ["C", "2i", 0.173, 0.508, 0.0697], ["C", "2i", 0.2294, 0.8418, 0.0367], ["C", "2i", 0.2536, 0.0241, 0.0184], ["C", "2i", 0.2461, 0.5592, 0.981], ["C", "2i", 0.2712, 0.7276, 0.9656], ["C", "2i", 0.312, 0.222, 0.5197], ["C", "2i", 0.3013, 0.4345, 0.905], ["O", "2i", 0.2914, 0.1145, 0.4514], ["Cl", "2i", 0.4344, 0.5953, 0.3544], ["Cl", "2i", 0.4709, -0.0164, 0.7712]], "relaxed_in": "r²SCAN+rVV10", "starting_structure": "a measured one from the Crystallography Open Database"}, "ground_state": {"method": "r²SCAN+rVV10", "program": "dft", "energy_above_hull_meV_per_atom": 174, "magnetic_order": "none"}, "notes_on_the_results": {"notes": ["Electrons, whose edge lies at the zone-boundary point k = (0.5, 0, 0): 5.96 mₑ at 10° from [1−10], 26.8 at 14° from [110] and 69 at 12° from the normal to the ab plane, with a harmonic mean of 13.7. Their density-of-states mass, with all bands and valleys, is 7.61 mₑ. At the edge's own wavevector, the next band lies 0.14 eV higher. Among the states within 0.1 eV of the edge, that vertical distance falls to about 0.05 eV.", "Holes, whose edge lies at Γ: 7.51 mₑ at 4° from [1−10], 9.10 at 2° from [110] and 630 normal to the ab plane, with a harmonic mean of 12.3. Their density-of-states mass, with all bands and valleys, is 6.77 mₑ. At the edge's own wavevector, the next band lies 0.30 eV lower. Among the states within 0.1 eV of the edge, that vertical distance falls to about 0.08 eV.", "HSE06 puts the valence top at zone-boundary point k = (0, 0, 0.5), so the holes' masses may differ from these.", "The remaining notes are on the crystal's structure and ground state.", "The crystal's relaxation moved far from the starting structure.", "Its volume ends 8% smaller and its cell's c ends 7% shorter than in the measured structure from which it began. The calculation leaves out thermal and zero-point expansion.", "In our tests on crystals of molecules, so narrow a gap in r²SCAN+rVV10 was typically 25 to 40% narrower than HSE06's, which may itself be too narrow."], "on_the_method": {"known_error": "We have no test on crystals of molecules or on bands as narrow as its electrons' and holes', whose masses depend strongly on the functional, and whose real carriers often hop as small polarons."}}, "run_times": {"this_property": ["r²SCAN+rVV10 single point with band energies, 4 runs (80 atoms, 12 k-points): from 20 s (bands at 42 k-points) to 2.1 min (bands at 320 k-points) on 16 vCPUs, summing to 5.6 min.", "BoltzTraP2, band interpolation and Boltzmann transport (80 atoms, 6 bands, 105 irreducible k-points): 4 s on 4 vCPUs (AMD EPYC).", "Together these used 89 vCPU-minutes."]}}